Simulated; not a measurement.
{"formula": "GdTe2", "space_group": "P4/nmm", "property": "surface energy and work function", "of": {"face": "(1 0 0)", "termination": "half a plane of GdTe2, with GdTe2 at 2.22 Å beneath it as cut"}, "method": {"name": "r²SCAN+rVV10 on a slab", "program": "dft", "known_error": "In our r²SCAN tests on four faces of Fe and Ni, work functions were 0.25 to 1.0 eV too low, and Fe's mean surface energy matched measurement; other magnets' are untested."}, "notes": ["The slab was started in the crystal's magnetic order, and no other was tried at the face.", "The surface stress is rough: in our test on one face of a metal, it went from 0.8 to 1.9 N/m with the mesh and the thickness.", "The moments are sizes, for each element's outermost atoms, however deep those lie. Each is within a sphere whose radius is about 0.4 of its atom's shortest bond, so a change in that bond at the face changes the value by that alone.", "The cut leaves half of one plane on each side, and a face that ends in a whole plane can have very different values.", "The cut breaks 17.7 Gd–Te (3.26 to 3.28 Å) and 5.1 Te–Te (3.14 Å) bonds per nm², for the two new faces together.", "The values leave out spin–orbit coupling."], "caution": "The crystal's structure or ground state is in some doubt; see the notes after the results.", "structure": {"origin_choice": 2, "cell": {"a": 4.439, "c": 8.918}, "sites": [["Gd", "2c", 0.25, 0.25, 0.2715], ["Te", "2a", 0.75, 0.25, 0], ["Te", "2c", 0.25, 0.25, 0.6299]], "relaxed_in": "r²SCAN+rVV10", "starting_structure": "a calculated one from the Materials Project", "slab": {"atoms": 48, "thickness_A": 17.8, "surface_cell": {"a": 8.87, "b": 9.96, "gamma": 63.5}}}, "values": {"surface_energy_J_per_m2": 0.7, "work_function_eV": 4.32, "tensile_surface_stress_averaged_over_directions_N_per_m": 0.7, "outer_atoms_move_out_from_slab_middle_A": {"Gd": -0.53, "Te": {"least": -0.05, "greatest": 0.23}}, "moment_within_spheres_of_topmost_atoms_μB": {"Gd": 7.04}, "their_moment_within_spheres_in_the_crystal_μB": {"Gd": 7.05}}, "ground_state": {"method": "r²SCAN+rVV10", "program": "dft", "energy_above_hull_meV_per_atom": 6, "magnetic_order": "antiferromagnetic", "kind_of_order_is_decided_in_this_method": false}, "notes_on_the_results": {"notes": ["The slab is bare and stoichiometric. A learned potential (PET-OMat, with Tb for Gd) chose its cut and starting positions, from which r²SCAN+rVV10 relaxed it, with its middle held. A reconstruction may have been missed, and no other thickness was tried.", "Another cut of this face gives 0.65 J/m².", "The remaining notes are on the crystal's structure and ground state.", "The magnetic order is undecided, since the lowest states are too close to rank with confidence.", "r²SCAN+rVV10 can choose the wrong magnetic order in a metal."]}, "run_times": {"this_property": ["The learned potential PET-OMat, first guess at the structure, which DFT may not use (12 atoms): 9 s on 4 vCPUs (AMD EPYC).", "The learned potential PET-OMat, screening and relaxations of candidate slabs, 3 runs (at most 96 atoms): from 31 s (1 face) to 3.0 min (12 faces) on 16 vCPUs (AMD EPYC), summing to 4.3 min.", "r²SCAN+rVV10 relaxation in a fixed cell, 4 runs (spin-polarised, cell with vacuum): from 56 s (24 atoms, 45 k-points, 5 steps) to 7.4 min (48 atoms, 20 k-points, 6 steps) on 16 vCPUs (AMD EPYC), summing to 14 min.", "r²SCAN+rVV10 single point, 8 runs (spin-polarised): from 62 s (12 atoms, 728 k-points) to 8.1 min (48 atoms, 42 k-points, cell with vacuum) on 16 vCPUs, summing to 22 min.", "r²SCAN+rVV10 single point with band energies (48 atoms, 42 k-points, bands at 17 k-points, spin-polarised, cell with vacuum): 8.8 min on 16 vCPUs (AMD EPYC).", "Together these used 13 vCPU-hours.", "These runs were for 4 cuts of its faces together."]}}